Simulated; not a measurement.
{"formula": "TlSr4Fe2O9", "space_group": "Fmm2", "property": "plasma frequency and Fermi velocity", "method": {"name": "r²SCAN+U (U = 2.5 eV on Fe)", "program": "The DFT code and BoltzTraP2 26.3.1", "known_error": "In our tests on 28 metals, its plasma frequencies missed the measured ones by 13% in the median and were mostly too high, most of all in the magnets Fe and FeSn, at 1.7 and 2.6 times the measured."}, "notes": ["BoltzTraP2 interpolated the bands from 695 irreducible k-points. The sums over the Fermi surface are at 300 K, without spin–orbit coupling. The plasma frequency is Drude's, unscreened. All electrons are taken to have one mean free path λ, which isn't calculated. Correlations that make electrons heavier are left out.", "These figures depend on the U, and this method can leave a real Mott insulator metallic.", "These are the figures of the magnetic order that is given, and can change much with that order.", "The remaining notes are on the crystal's structure and ground state.", "r²SCAN+U can choose the wrong magnetic order, or give one to a crystal that really has none."], "caution": "Some of these results are doubtful; see the notes after them.", "structure": {"cell": {"a": 5.352, "b": 30.414, "c": 5.38}, "sites": [["Tl", "4a", 0, 0, 0], ["Sr", "8c", 0, 0.0818, 0.4713], ["Sr", "8c", 0, 0.2052, 0.4703], ["Fe", "8c", 0, 0.1483, 0.9703], ["O", "4a", 0, 0, 0.4333], ["O", "8c", 0, 0.0683, 0.9635], ["O", "8c", 0, 0.2127, 0.9701], ["O", "16e", 0.2497, 0.1428, 0.2204]], "relaxed_in": "r²SCAN+U (U = 2.5 eV on Fe)", "starting_structure": "a calculated one from the Materials Project"}, "values": {"plasma_frequency_eV": 1.45, "rms_fermi_velocity_1e5_m_per_s": 2.96, "resistivity_times_mean_free_path_1e-16_ohm_m2": 87.6, "lowest_plasma_frequency_eV": 0.02, "highest_plasma_frequency_eV": 1.78, "resistivity_times_mean_free_path_along_best_axis_1e-16_ohm_m2": 58.3, "resistivity_times_mean_free_path_along_worst_axis_1e-16_ohm_m2": null}, "ground_state": {"method": "r²SCAN+U", "program": "dft", "energy_above_hull_meV_per_atom": 1, "magnetic_order": "antiferromagnetic", "kind_of_order_is_decided_in_this_method": false}, "notes_on_the_results": {"notes": ["The plasma frequency is 1.78 eV along c, 1.78 along a and 0.02 along b, with a root mean square of 1.45. On their own k-mesh, these sums have 0.13 states per eV and atom at the Fermi level.", "The resistivity times λ is 58.3 × 10⁻¹⁶ Ω m² along c, 58.5 along a and over 100000 along b, with a harmonic mean of 87.6. A product of over 999 isn't given as a value, since it is only rough, and the k-mesh's noise can make it far too low.", "A plasma frequency under 0.2 eV may be mostly the k-mesh's noise.", "The remaining notes are on the crystal's structure and ground state.", "The magnetic order is undecided, since the lowest states are too close to rank with confidence.", "The crystal comes out as a metal with its U, which suits insulators: a U favours moments, and an order of charges or orbitals that would open a gap can be missed."]}, "run_times": {"this_property": ["r²SCAN+U single point with band energies, 5 runs (16 atoms, 480 k-points, spin-polarised): from 68 s (bands at 95 k-points) to 5.1 min (bands at 695 k-points) on 16 vCPUs, summing to 11 min.", "BoltzTraP2, band interpolation and Boltzmann transport, 3 runs (16 atoms, 4 bands): from 3 s (95 irreducible k-points) to 5 s (695 irreducible k-points) on 4 vCPUs (AMD EPYC), summing to 11 s.", "Together these used 3.0 vCPU-hours."]}}